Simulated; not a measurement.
{"formula": "VPd14Al", "space_group": "P4/mmm", "property": "magnetic ground state among collinear orders", "method": {"name": "r²SCAN", "program": "dft", "known_error": "On metals of V to Ni other than oxides and halides in our tests, it told rightly whether a magnet has a net moment or is an antiferromagnet in 82 of 96, made strong magnets' net moments 14% too large on average, and gave moments to 13 of 22 that have no magnetic order. Its competing phases and elements may have used any of our builds. Put on one zero, their energies agreed within 0.13 meV per atom in nine of ten, but about one magnetic run in fifty ended in another state."}, "notes": ["The moments are spins alone, and a site's is that within a sphere whose radius is about 0.4 of its atom's shortest bond.", "A label such as Pd1 counts that element's sites, in the structure's order.", "The polarisation is averaged over about 0.1 eV.", "Moments that are too large can reverse the polarisation's sign, as they do in iron.", "In our tests r²SCAN made most magnetic metals' net moments too large, a few by over half. A weak moment can be several times too large, and even a large one may not be real."], "caution": "Some of these results are doubtful; see the notes after them.", "structure": {"cell": {"a": 5.5, "c": 7.777}, "sites": [["V", "1a", 0, 0, 0], ["Pd", "1b", 0, 0, 0.5], ["Pd", "1d", 0.5, 0.5, 0.5], ["Pd", "2e", 0, 0.5, 0.5], ["Pd", "2f", 0, 0.5, 0], ["Pd", "8r", 0.2495, 0.2495, 0.2416], ["Al", "1c", 0.5, 0.5, 0]], "relaxed_in": "r²SCAN", "starting_structure": "a calculated one from the Alexandria database"}, "values": {"magnetic_order": "ferromagnetic", "kind_of_order_is_decided_in_this_method": true, "net_moment_μB_per_formula_unit": 0.94, "magnetisation_T": 0.047, "site_moments_μB": {"V": 1.56, "Pd1": 0.08, "Pd2": -0.09, "Pd3": -0.1, "Pd4": -0.08, "Pd5": -0.07}, "spin_polarisation_at_fermi_level_percent": 29, "list_of_orders": [{"order": "parallel spins", "energy_meV_per_magnetic_atom": 0}, {"order": "spins opposed in none of the V–V pairs at 5.50 Å and half at 7.78 Å", "energy_meV_per_magnetic_atom": 11.2}, {"order": "spins opposed in none of the V–V pairs at 5.50 Å and all at 7.78 Å", "energy_meV_per_magnetic_atom": 17.4}, {"order": "spins opposed in all of the V–V pairs at 5.50 Å and all at 7.78 Å", "energy_meV_per_magnetic_atom": 25}]}, "ground_state": {"method": "r²SCAN", "program": "dft", "energy_above_hull_meV_per_atom": 27}, "notes_on_the_results": {"notes": ["By their coarse meshes of k-points, the list's energies can be several meV off.", "This is the lowest state found from eight collinear starts. The list's distances and energies, per V, are from rougher runs with fewer k-points, on the structure relaxed from parallel spins. With the full k-points, and relaxed only where that promised a gain, the best other state of short period (spins opposed in none of the pairs at 5.50 Å and all at 7.78 Å) lies 18.9 meV per V higher. An order that turns over less often, as with two layers up and two down, or unevenly, as with one spin in four, lies closer to parallel spins, at +12.6 meV per V with the full k-points, but isn't counted as the best other state. The list leaves out further states, from +34 up."]}}